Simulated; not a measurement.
{"formula": "ScNi2", "space_group": "Fd-3m", "property": "surface energy and work function", "of": {"face": "(1 1 0)", "terminations": ["Ni, with ScNi at 1.21 Å beneath it as cut", "ScNi, with Ni at 1.21 Å beneath it as cut"]}, "method": {"name": "r²SCAN on a slab", "program": "dft", "known_error": "In our r²SCAN tests, work functions were 0.2 eV too low on average and up to 0.7 (37 faces of 16 crystals), and five elements' mean surface energies within 21% of measurement; compounds' are untested."}, "notes": ["The slab has no spin, so any moment that Ni would take up at the face is left out.", "The surface stress is rough: in our test on one face of a metal, it went from 0.8 to 1.9 N/m with the mesh and the thickness.", "The cut breaks 42.2 Sc–Ni (2.84 Å), 18.1 Ni–Ni (2.42 Å) and 6.0 Sc–Sc (2.97 Å) bonds per nm², for the two new faces together.", "The slab's two sides differ, so its energy and stress are their means, and any pair of numbers is in the order of the terminations.", "The slab is bare and stoichiometric. A learned potential (PET-OMat) chose its cut and starting positions, from which r²SCAN relaxed it, with its middle held. A reconstruction may have been missed, and no other thickness was tried."], "structure": {"origin_choice": 2, "cell": {"a": 6.848}, "sites": [["Sc", "8a", 0.125, 0.125, 0.125], ["Ni", "16d", 0.5, 0.5, 0.5]], "relaxed_in": "r²SCAN", "starting_structure": "a measured one from the Crystallography Open Database", "slab": {"atoms": 30, "thickness_A": 12.1, "surface_cell": {"a": 4.84, "b": 6.85, "gamma": 90.0}}}, "values": {"mean_surface_energy_J_per_m2": 2.12, "work_function_eV": [4.17, 3.54], "mean_tensile_surface_stress_averaged_over_directions_N_per_m": 0.9, "outer_atoms_move_out_from_slab_middle_A": [{"Ni": -0.17}, {"Sc": -0.1, "Ni": -0.28}]}, "ground_state": {"method": "r²SCAN", "program": "dft", "energy_above_hull_meV_per_atom": 0, "magnetic_order": "none"}, "notes_on_the_results": {"notes": ["Another cut of this face gives 2.1 J/m²."]}, "run_times": {"this_property": ["The learned potential PET-OMat, first guess at the structure, which DFT may not use (6 atoms): 8 s on 4 vCPUs (Intel Xeon).", "The learned potential PET-OMat, screening and relaxations of candidate slabs, 3 runs (at most 112 atoms): from 33 s (1 face) to 2.0 min (7 faces) on 16 vCPUs (AMD EPYC), summing to 3.6 min.", "r²SCAN relaxation in a fixed cell, 8 runs (cell with vacuum): from 26 s (24 atoms, 64 k-points, 4 steps) to 2.5 min (48 atoms, 40 k-points, 4 steps) on 16 vCPUs (AMD EPYC), summing to 9.8 min.", "r²SCAN single point, 11 runs: from 23 s (12 atoms, 1,216 k-points) to 2.5 min (60 atoms, 72 k-points, cell with vacuum) on 16 vCPUs (AMD EPYC), summing to 14 min.", "r²SCAN single point, 3 runs (6 atoms): from 45 s (2,448 k-points) to 92 s (2,592 k-points) on 4 vCPUs (AMD EPYC), summing to 3.0 min.", "Together these used 7.6 vCPU-hours.", "These runs were for 8 cuts of its faces together."]}}